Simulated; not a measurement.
{"formula": "CaCu3V4O12", "space_group": "R-3", "property": "magnetic moments under pressure", "method": {"name": "r²SCAN+U (U = 1 eV on V), from cells of slightly less and more volume with the shape and atoms relaxed, at 0 K", "program": "dft", "known_error": "In our tests of r²SCAN on three strongly magnetic metals, the net moment's fall with pressure was within 12% of the measured one in two of them, but three times too small in YFe₂, and in 29 crystals whose d ln m/d ln V was 1 or more, another meta-GGA found no magnetic order in half, and typically differed by a factor of two in the rest."}, "notes": ["The remaining notes are on the crystal's structure and ground state.", "The measured crystal that matches it was made under high pressure, and may be only metastable at normal pressure.", "r²SCAN binds monovalent Cu in oxides too weakly against divalent Cu and the metal, by about 0.1 eV for each Cu atom in our test against measurement. So it makes Cu₂O unstable against CuO and Cu, though the real one is stable.", "r²SCAN+U can choose the wrong magnetic order, or give one to a crystal that really has none.", "With a U, an order of the d orbitals can distort a crystal far more than it really does."], "caution": "The crystal's structure or ground state is in some doubt; see the notes after the results.", "values": {"log_moment_slope_with_log_volume": 0.92, "hydrostatic_bulk_modulus_GPa": 225}, "structure": {"cell": {"a": 10.324, "c": 6.3}, "sites": [["Ca", "3a", 0, 0, 0], ["Cu", "9e", 0.5, 0, 0], ["V", "3b", 0, 0, 0.5], ["V", "9d", 0.5, 0, 0.5], ["O", "18f", 0.0183, 0.1593, 0.6789], ["O", "18f", 0.0443, 0.2645, 0.074]], "relaxed_in": "r²SCAN+U (U = 1 eV on V)", "starting_structure": "a measured one from the Crystallography Open Database"}, "ground_state": {"method": "r²SCAN+U", "program": "dft", "energy_above_hull_meV_per_atom": 17, "magnetic_order": "ferrimagnetic"}, "notes_on_the_results": {"notes": ["With 2% less and more volume (steps of 0.02 in ln V), and the shape and atoms relaxed, in the same magnetic order, the pressure changes by +4.71 and −4.30 GPa, which is a bulk modulus of 225 GPa. Each 1% of volume changes a by 0.35% and c by 0.31%.", "The integral of the spin density's size, which is 0.35 μB per atom, changes by −1.85% when squeezed and by +1.81% when stretched, so d ln m/d ln V is 0.92. The net moment doesn't change.", "The remaining notes are on the crystal's structure and ground state.", "The crystal's relaxation began in space group Im-3 with 20 atoms in the primitive cell, and didn't keep that symmetry.", "The crystal comes out as a metal with its U, which suits insulators: a U favours moments, and an order of charges or orbitals that would open a gap can be missed."]}, "run_times": {"this_property": ["r²SCAN+U relaxation in a fixed cell, 9 runs (20 atoms, 8×8×8 k-mesh, spin-polarised): from 2.5 min (2 steps) to 4.9 min (5 steps) on 16 vCPUs (AMD EPYC), summing to 31 min."]}}